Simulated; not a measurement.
{"material": "Sb₂Te₃ on MoSi₂N₄", "family": "stacked monolayers of unlike semiconductors", "design": {"first": "MoSi2N4", "second": "Sb2Te3"}, "what": "The band offsets of one monolayer on another. The barrier for an electron is the second sheet's conduction edge less the first's, and for a hole the first's valence edge less the second's. Where a sheet's two faces are of different elements, the one named last faces the other sheet. A polar sheet's free structure may be given either way up. No sheet's stability was tested. Structures are Cartesian, in Å.", "method": "Each free sheet is relaxed in r²SCAN+rVV10 within its structure type, after a rough relaxation in PBEsol. Its band edges against the vacuum are HSE06's, with r²SCAN's shift by spin–orbit coupling. A slightly strained common cell, relaxed in r²SCAN+rVV10, adds the dipole that joining makes. It stands for a twisted or incommensurate stack, on which the spacing and binding depend. The sheets' mixing of states and screening of each other are left out, as are excitons, and an alloy is one ordered cell. All is in VASP, without spin polarisation.", "check_against_measurements": {"summary": "No barrier for electrons was scored against a measurement in this family. Five between dichalcogenides of Mo, W or Pt were missed by 0.07 eV on average (Baranowski 2017, Li 2021, Catanzaro 2023, Zhao 2024, Zhang 2025). The one that was found for another sheet, from MoS₂ into BN, is converted from two measurements for holes that disagree (Xing 2020, Huberich 2026), and the calculation is 1.3 eV under their mean. The barrier for holes failed its check, mostly through doubtful measurements that it missed by up to 2.8 eV, as from WSe₂ into SnS₂ (Zribi 2019). It was 0.4 to 0.5 eV too small into BN from three dichalcogenides (Ulstrup 2019, Sushko 2020, Magorrian 2022), and 0.4 too large from MoSe₂ into PbI₂ (Xiao 2020). From WS₂ into GaS it is 0.97 eV, against 0.58 for stoichiometric GaS and 0.92 for a sulphur-poor film (Lu 2021). The least change below is a guess from those misses. No binding energy was checked.", "properties": {"barrier for electrons": {"bar": "unchecked", "least_change_taken_as_resolved": "0.6 eV"}}, "failed": {"barrier for holes": "an error in a change of 1.12 eV, against a bar of 0.35 and 1.07 for predicting no change, mostly through three doubtful measurements among nine"}}, "first": {"name": "MoSi2N4", "formula": "MoSi2N4", "structure_type": "seven planes, like MoSi₂N₄", "edges_against_the_facing_vacuum_eV": {"r2SCAN": {"valence": -5.444, "conduction": -3.516}, "HSE06": {"valence": -5.892, "conduction": -3.493}, "HSE06_with_spin_orbit_shift": {"valence": -5.893, "conduction": -3.497}}, "edges_in_this_cell's_zone": ["Γ", "K"], "gap_eV": 2.396, "least_direct_gap_eV": 2.538, "vacuum_rise_from_far_to_facing_side_eV": -0.0, "before_relaxing": {"symbols": ["N", "Si", "N", "Mo", "N", "Si", "N"], "cell": [[2.9484, 0.0, 0.0], [-1.4742, 2.553389, 0.0], [0.0, 0.0, 21.283563]], "positions": [[1.4742, 0.85113, 7.0], [0.0, 1.70226, 7.643982], [0.0, 1.70226, 9.463982], [0.0, 0.0, 10.641782], [0.0, 1.70226, 11.819581], [0.0, 1.70226, 13.639581], [1.4742, 0.85113, 14.283563]]}, "relaxed": {"symbols": ["N", "Si", "N", "Mo", "N", "Si", "N"], "cell": [[2.891217, 0.0, 0.0], [-1.445609, 2.503867, 0.0], [0.0, 0.0, 20.957404]], "positions": [[1.445609, 0.834622, 7.0], [0.0, 1.669245, 7.495911], [0.0, 1.669245, 9.231317], [0.0, -0.0, 10.478702], [0.0, 1.669245, 11.726088], [0.0, 1.669245, 13.461494], [1.445609, 0.834622, 13.957404]]}}, "second": {"name": "Sb2Te3", "formula": "Sb2Te3", "structure_type": "five planes, like Bi₂Te₃", "edges_against_the_facing_vacuum_eV": {"r2SCAN": {"valence": -5.108, "conduction": -4.169}, "HSE06": {"valence": -5.252, "conduction": -4.156}, "HSE06_with_spin_orbit_shift": {"valence": -5.186, "conduction": -4.468}}, "edges_in_this_cell's_zone": ["0.35 Å⁻¹ from Γ", "Γ"], "gap_eV": 0.718, "least_direct_gap_eV": 0.953, "vacuum_rise_from_far_to_facing_side_eV": 0.0, "before_relaxing": {"symbols": ["Te", "Sb", "Te", "Sb", "Te"], "cell": [[4.245, 0.0, 0.0], [-2.1225, 3.676278, 0.0], [0.0, 0.0, 19.66]], "positions": [[0.0, 0.0, 7.0], [0.0, 2.450852, 8.415], [2.1225, 1.225426, 9.83], [0.0, 0.0, 11.245], [0.0, 2.450852, 12.66]]}, "relaxed": {"symbols": ["Te", "Sb", "Te", "Sb", "Te"], "cell": [[4.262789, 0.0, 0.0], [-2.131394, 3.691684, 0.0], [0.0, 0.0, 21.381159]], "positions": [[0.0, 0.0, 7.0], [0.0, 2.461122, 8.701821], [2.131394, 1.230561, 10.690579], [-0.0, 0.0, 12.679337], [0.0, 2.461122, 14.381159]]}}, "alignment": "type I, with both carriers lowest in Sb₂Te₃", "barriers_from_first_into_second_eV": {"electron": -0.801, "hole": -0.877}, "stack": {"principal_strains": [[-0.0085, -0.0085], [0.0087, 0.0087]], "spacing_A": 3.527, "rigid_binding_meV_per_A2": 16.26, "rise_of_second_sheet_by_the_dipole_eV": 0.17, "before_relaxing": {"symbols": ["N", "Si", "N", "Mo", "N", "Si", "N", "N", "Si", "N", "Mo", "N", "Si", "N", "N", "Si", "N", "Mo", "N", "Si", "N", "N", "Si", "N", "Mo", "N", "Si", "N", "N", "Si", "N", "Mo", "N", "Si", "N", "N", "Si", "N", "Mo", "N", "Si", "N", "N", "Si", "N", "Mo", "N", "Si", "N", "N", "Si", "N", "Mo", "N", "Si", "N", "N", "Si", "N", "Mo", "N", "Si", "N", "Te", "Sb", "Te", "Sb", "Te", "Te", "Sb", "Te", "Sb", "Te", "Te", "Sb", "Te", "Sb", "Te", "Te", "Sb", "Te", "Sb", "Te"], "cell": [[8.599933, 0.0, 0.0], [-4.299968, 7.44776, 0.0], [0.0, 0.0, 31.623563]], "positions": [[1.433323, 0.827529, 7.0], [0.0, 1.655058, 7.495911], [0.0, 1.655058, 9.231317], [0.0, 0.0, 10.478702], [0.0, 1.655058, 11.726088], [0.0, 1.655058, 13.461494], [1.433323, 0.827529, 13.957404], [0.0, 3.310115, 7.0], [-1.433323, 4.137645, 7.495911], [-1.433323, 4.137645, 9.231317], [-1.433323, 2.482587, 10.478702], [-1.433323, 4.137645, 11.726088], [-1.433323, 4.137645, 13.461494], [0.0, 3.310115, 13.957404], [-1.433323, 5.792702, 7.0], [-2.866645, 6.620232, 7.495911], [-2.866645, 6.620232, 9.231317], [-2.866645, 4.965174, 10.478702], [-2.866645, 6.620232, 11.726088], [-2.866645, 6.620232, 13.461494], [-1.433323, 5.792702, 13.957404], [4.299967, 0.827529, 7.0], [2.866644, 1.655058, 7.495911], [2.866644, 1.655058, 9.231317], [2.866644, 0.0, 10.478702], [2.866644, 1.655058, 11.726088], [2.866644, 1.655058, 13.461494], [4.299967, 0.827529, 13.957404], [2.866644, 3.310115, 7.0], [1.433322, 4.137645, 7.495911], [1.433322, 4.137645, 9.231317], [1.433322, 2.482587, 10.478702], [1.433322, 4.137645, 11.726088], [1.433322, 4.137645, 13.461494], [2.866644, 3.310115, 13.957404], [1.433322, 5.792702, 7.0], [-1e-06, 6.620232, 7.495911], [-1e-06, 6.620232, 9.231317], [-1e-06, 4.965174, 10.478702], [-1e-06, 6.620232, 11.726088], [-1e-06, 6.620232, 13.461494], [1.433322, 5.792702, 13.957404], [7.166612, 0.827529, 7.0], [5.733289, 1.655058, 7.495911], [5.733289, 1.655058, 9.231317], [5.733289, 0.0, 10.478702], [5.733289, 1.655058, 11.726088], [5.733289, 1.655058, 13.461494], [7.166612, 0.827529, 13.957404], [5.733289, 3.310115, 7.0], [4.299966, 4.137645, 7.495911], [4.299966, 4.137645, 9.231317], [4.299966, 2.482587, 10.478702], [4.299966, 4.137645, 11.726088], [4.299966, 4.137645, 13.461494], [5.733289, 3.310115, 13.957404], [4.299966, 5.792702, 7.0], [2.866644, 6.620232, 7.495911], [2.866644, 6.620232, 9.231317], [2.866644, 4.965174, 10.478702], [2.866644, 6.620232, 11.726088], [2.866644, 6.620232, 13.461494], [4.299966, 5.792702, 13.957404], [-1.839984, 3.89388, 24.623563], [0.309999, 2.652587, 22.921742], [6.75995, 1.411294, 20.932984], [-1.839984, 3.89388, 18.944226], [0.309999, 2.652587, 17.242404], [2.459983, 3.89388, 24.623563], [4.609966, 2.652587, 22.921742], [2.459983, 1.411294, 20.932984], [2.459983, 3.89388, 18.944226], [4.609966, 2.652587, 17.242404], [0.31, 0.17, 24.623563], [-1.839985, 6.376468, 22.921742], [4.609966, 5.135174, 20.932984], [0.31, 0.17, 18.944226], [-1.839985, 6.376468, 17.242404], [4.609967, 0.17, 24.623563], [2.459982, 6.376468, 22.921742], [0.309999, 5.135174, 20.932984], [4.609967, 0.17, 18.944226], [2.459982, 6.376468, 17.242404]]}, "relaxed": {"symbols": ["N", "Si", "N", "Mo", "N", "Si", "N", "N", "Si", "N", "Mo", "N", "Si", "N", "N", "Si", "N", "Mo", "N", "Si", "N", "N", "Si", "N", "Mo", "N", "Si", "N", "N", "Si", "N", "Mo", "N", "Si", "N", "N", "Si", "N", "Mo", "N", "Si", "N", "N", "Si", "N", "Mo", "N", "Si", "N", "N", "Si", "N", "Mo", "N", "Si", "N", "N", "Si", "N", "Mo", "N", "Si", "N", "Te", "Sb", "Te", "Sb", "Te", "Te", "Sb", "Te", "Sb", "Te", "Te", "Sb", "Te", "Sb", "Te", "Te", "Sb", "Te", "Sb", "Te"], "cell": [[8.599933, 0.0, 0.0], [-4.299968, 7.44776, 0.0], [0.0, 0.0, 31.86305]], "positions": [[1.433306, 0.82753, 7.000033], [-1.5e-05, 1.655062, 7.504265], [-0.0, 1.655023, 9.235643], [-8.8e-05, -5.2e-05, 10.488508], [4.4e-05, 1.654781, 11.740537], [-2.7e-05, 1.655055, 13.472697], [1.433294, 0.827497, 13.977561], [-1.1e-05, 3.310115, 7.000026], [-1.433341, 4.137648, 7.50417], [-1.433381, 4.13761, 9.235429], [7.166567, 2.482407, 10.488107], [-1.433606, 4.137492, 11.738212], [-1.433357, 4.137624, 13.468673], [-0.000721, 3.31144, 13.968344], [-1.433341, 5.792709, 7.000025], [-2.866655, 6.620234, 7.504266], [-2.866677, 6.62024, 9.235646], [-2.866837, 4.965242, 10.488101], [-2.866884, 6.620432, 11.740501], [-2.866671, 6.620213, 13.472642], [-1.432548, 5.791434, 13.968212], [4.299948, 0.827537, 7.000001], [2.866632, 1.655067, 7.504198], [2.866642, 1.655056, 9.23563], [2.866564, 9.3e-05, 10.488275], [2.866734, 1.655129, 11.741147], [2.86661, 1.655031, 13.473713], [4.299963, 0.826636, 13.977363], [2.866632, 3.31011, 7.000006], [1.433316, 4.137638, 7.504192], [1.433355, 4.137599, 9.235529], [1.433366, 2.482483, 10.488285], [1.433738, 4.137522, 11.73936], [1.433317, 4.137591, 13.470626], [2.865881, 3.310562, 13.977412], [1.433307, 5.792703, 7.00001], [-1.8e-05, 6.620241, 7.504193], [-1.8e-05, 6.620279, 9.235515], [6e-05, 4.965219, 10.487797], [9.7e-05, 6.620673, 11.739338], [-4.8e-05, 6.620271, 13.470591], [1.431852, 5.791868, 13.972604], [7.166587, 0.827536, 7.0], [5.733262, 1.655065, 7.504221], [5.733201, 1.655035, 9.235643], [5.733396, 1.5e-05, 10.488376], [5.733152, 1.65497, 11.740889], [5.733304, 1.655056, 13.473258], [7.166602, 0.828184, 13.978043], [5.733262, 3.310114, 7.000036], [4.299946, 4.137628, 7.504225], [4.299907, 4.137575, 9.23565], [4.299914, 2.482574, 10.488484], [4.299809, 4.137594, 11.740874], [4.29998, 4.137671, 13.473238], [5.73465, 3.310915, 13.973744], [4.299952, 5.792693, 7.0], [2.866629, 6.62024, 7.504266], [2.86662, 6.620214, 9.235722], [2.866714, 4.965267, 10.488377], [2.86673, 6.620299, 11.741497], [2.866608, 6.620212, 13.474405], [4.300542, 5.792375, 13.977995], [-1.839911, 3.893988, 24.86305], [0.310134, 2.65277, 23.170419], [6.759599, 1.411754, 21.181964], [-1.84082, 3.893296, 19.195575], [0.311137, 2.649741, 17.501777], [2.459833, 3.893899, 24.862987], [4.61011, 2.65263, 23.169572], [2.460737, 1.411636, 21.181758], [2.460482, 3.892936, 19.195583], [4.609255, 2.652177, 17.500455], [0.309859, 0.169985, 24.862828], [-1.839724, 6.376427, 23.170426], [4.610265, 5.13451, 21.181945], [0.310121, 0.170061, 19.194401], [-1.841904, 6.378905, 17.501843], [4.609847, 0.169954, 24.862981], [2.460051, 6.376464, 23.170659], [0.310074, 5.13511, 21.181701], [4.60949, 0.17085, 19.195525], [2.462383, 6.377894, 17.500651]]}}, "run_times": ["r²SCAN+rVV10 relaxation of a free sheet in VASP, on 11×11 k-points (7 atoms): 274 s on 16 vCPUs (AMD EPYC).", "r²SCAN and HSE06 bands of a free sheet in VASP, on 18×18 k-points (7 atoms): 652 s on 16 vCPUs (AMD EPYC).", "r²SCAN bands of a free sheet with spin–orbit coupling in VASP, on 36×36 k-points (7 atoms): 865 s on 16 vCPUs (AMD EPYC).", "r²SCAN+rVV10 relaxation of a free sheet in VASP, on 8×8 k-points (5 atoms): 645 s on 16 vCPUs (Intel Xeon).", "r²SCAN and HSE06 bands of a free sheet in VASP, on 12×12 k-points (5 atoms): 214 s on 16 vCPUs (Intel Xeon).", "r²SCAN bands of a free sheet with spin–orbit coupling in VASP, on 24×24 k-points (5 atoms): 425 s on 16 vCPUs (AMD EPYC).", "r²SCAN+rVV10 search for the stack's spacing in VASP, on 3×3 k-points (83 atoms): 1,900 s on 16 vCPUs (AMD EPYC).", "r²SCAN+rVV10 relaxation of the stack in VASP, on 3×3 k-points (83 atoms): 2,148 s on 16 vCPUs (AMD EPYC).", "r²SCAN+rVV10 energy and dipole of the stack in VASP, on 3×3 k-points (83 atoms): 953 s on 16 vCPUs (Intel Xeon).", "r²SCAN+rVV10 energy and dipole of the stack's lower sheet in VASP, on 3×3 k-points (63 atoms): 809 s on 16 vCPUs (Intel Xeon).", "r²SCAN+rVV10 energy and dipole of the stack's upper sheet in VASP, on 3×3 k-points (20 atoms): 233 s on 16 vCPUs (AMD EPYC)."]}